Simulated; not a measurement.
{"formula": "CaNi2Zn2", "space_group": "I4/mmm", "property": "plasma frequency and Fermi velocity", "method": {"name": "r²SCAN", "program": "The DFT code and BoltzTraP2 26.3.1", "known_error": "In our tests on 28 metals, its plasma frequencies missed the measured ones by 13% in the median and were mostly too high, most of all in the magnets Fe and FeSn, at 1.7 and 2.6 times the measured."}, "notes": ["BoltzTraP2 interpolated the bands from 302 irreducible k-points. The sums over the Fermi surface are at 300 K, without spin–orbit coupling. The plasma frequency is Drude's, unscreened. All electrons are taken to have one mean free path λ, which isn't calculated. Correlations that make electrons heavier are left out."], "structure": {"cell": {"a": 4.021, "c": 20.066}, "sites": [["Ca", "4e", 0, 0, 0.1304], ["Ni", "4d", 0, 0.5, 0.25], ["Ni", "4e", 0, 0, 0.4356], ["Zn", "4c", 0, 0.5, 0], ["Zn", "4e", 0, 0, 0.3151]], "relaxed_in": "r²SCAN", "starting_structure": "a calculated one from the Alexandria database"}, "values": {"plasma_frequency_eV": 4.05, "rms_fermi_velocity_1e5_m_per_s": 5.1, "resistivity_times_mean_free_path_1e-16_ohm_m2": 16.8, "lowest_plasma_frequency_eV": 3.24, "highest_plasma_frequency_eV": 4.39, "resistivity_times_mean_free_path_along_best_axis_1e-16_ohm_m2": 15.2, "resistivity_times_mean_free_path_along_worst_axis_1e-16_ohm_m2": 21.0}, "ground_state": {"method": "r²SCAN", "program": "dft", "energy_above_hull_meV_per_atom": 68, "magnetic_order": "none"}, "notes_on_the_results": {"notes": ["The plasma frequency is 4.39 eV in the ab plane and 3.24 along c, with a root mean square of 4.05. On their own k-mesh, these sums have 0.39 states per eV and atom at the Fermi level.", "The resistivity times λ is 15.2 × 10⁻¹⁶ Ω m² in the ab plane and 21.0 along c, with a harmonic mean of 16.8."]}, "run_times": {"this_property": ["r²SCAN single point with band energies (10 atoms, 288 k-points, bands at 60 k-points): 20 s on 4 vCPUs (AMD EPYC).", "r²SCAN single point with band energies, 4 runs (10 atoms, 288 k-points): from 9 s (bands at 157 k-points) to 19 s (bands at 320 k-points) on 16 vCPUs (AMD EPYC), summing to 62 s.", "BoltzTraP2, band interpolation and Boltzmann transport, 3 runs (10 atoms, 8 bands): from 6 s (60 irreducible k-points) to 8 s (302 irreducible k-points) on 4 vCPUs (AMD EPYC), summing to 22 s.", "Together these used 19 vCPU-minutes."]}}